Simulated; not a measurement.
{"formula": "CoPt3", "space_group": "Pm-3m", "property": "the elastic constants, and the bulk, shear and Young's moduli", "method": {"name": "small strains, starting from the crystal as relaxed in vdW-DF3-opt2", "program": "VASP 6.6.1", "run_in": "vdW-DF3-opt2", "as_run": ["VASP strained the relaxed crystal, in vdW-DF3-opt2."], "in_general": "The cell is strained slightly along each independent direction, its atoms are relaxed, and the elastic constants are read from the stresses, in the ground state's own method and magnetic order. The moduli are Hill's means for a dense polycrystal at 0 K. They say how a perfect crystal gives at first, and nothing of when it yields or breaks. Our DFT code, VASP or ABINIT gives the forces and stresses, and our own scripts fit the constants to them. Outside our DFT code they also relax the atoms, and they correct VASP's stress for its cutoff."}, "notes": ["VASP strained the relaxed crystal, in vdW-DF3-opt2."], "values": {"bulk_modulus_in_GPa": 240, "shear_modulus_in_GPa": 97, "Young's_modulus_in_GPa": 257}, "structure": {"cell": {"a": 3.859}, "sites": [["Co", "1a", 0, 0, 0], ["Pt", "3c", 0, 0.5, 0.5]], "relaxed_in": "vdW-DF3-opt2", "starting_structure": "a measured one from the Crystallography Open Database"}, "notes_on_the_results": {"notes": ["Elastic constants in GPa (atoms relaxed under strains of about 2%): C₁₁ = 333, C₁₂ = 194, C₄₄ = 121.", "A polycrystal, by Hill's mean: bulk modulus 240 GPa, shear modulus 97.1 GPa, Young's modulus 257 GPa, Poisson's ratio 0.32."]}, "run_times": {"this_calculation": ["The learned potential PET-OMat, finite-difference Hessian to precondition DFT's relaxation, 3 runs (4 atoms): 1 s each on 4 vCPUs (AMD EPYC), summing to 3 s.", "VASP, vdW-DF3-opt2 relaxation in a fixed cell for the elastic constants, 3 runs (4 atoms, 19×19×19 k-mesh, spin-polarised, 1 step): 14 to 77 min each on 16 vCPUs (AMD EPYC), summing to 2.5 h.", "Together these used 41 vCPU-hours."]}}